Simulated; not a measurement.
{"formula": "CsAg5Te3", "space_group": "P4_2/mnm", "property": "relaxed structure and ground state", "method": {"name": "PBE", "program": "dft", "in_general": "The crystal is relaxed with density functional theory in a plane-wave PAW code, using PBE, a GGA functional, with spin. DFT starts from a learned potential's guess (PET-MAD or PET-OMat) where that lies near the starting structure, and from the starting structure too where the guess goes far. A few collinear magnetic orders are tried wherever a moment survives, and the relaxation keeps the starting symmetry unless such an order lowers it. All this is at 0 K, for perfectly ordered crystals, without zero-point energy, spin–orbit coupling, a Hubbard U or long-range dispersion forces."}, "structure": {"cell": {"a": 14.887, "c": 4.647}, "sites": [["Cs", "4f", 0.1127, 0.1127, 0], ["Ag", "4g", 0.1783, 0.8217, 0], ["Ag", "8i", 0.0175, 0.397, 0], ["Ag", "8i", 0.2123, 0.4204, 0], ["Te", "4f", 0.3983, 0.3983, 0], ["Te", "8i", 0.1713, 0.6169, 0]], "relaxed_in": "PBE", "starting_structure": "a measured one from the Crystallography Open Database", "before_relaxation": {"space_group": "P4_2/mnm", "cell": {"a": 14.672, "c": 4.601}, "sites": [["Cs", "4f", 0.1133, 0.1133, 0], ["Ag", "4g", 0.1762, 0.8238, 0], ["Ag", "8i", 0.0177, 0.3955, 0], ["Ag", "8i", 0.2142, 0.4184, 0], ["Te", "4f", 0.4003, 0.4003, 0], ["Te", "8i", 0.1721, 0.6154, 0]]}}, "values": {"volume_Å3_per_atom": 28.61, "density_g_per_cm3": 6.8, "formation_energy_eV_per_atom": -0.3, "band_gap_eV": 0.0, "magnetic_order": "none"}, "measured": ["Measured at an unlisted temperature: a = 14.672 Å and c = 4.601 Å (Li et al., Journal of Alloys and Compounds, 1995; COD 1509919). The relaxed volume is 4.0% larger. In the measured cell, the relaxed fractional coordinates put every atom within 0.05 Å of its measured place."], "notes_on_the_results": {"notes": ["Relaxed CsAg₅Te₃: space group P4_2/mnm, 36 atoms in the primitive cell, 28.61 Å³ per atom, 6.80 g/cm³", "Neighbours: Cs has 8 Te (4 at 3.95 and 4 at 3.97 Å) [CsTe₈ cube]. Ag1 has 4 Te (2 at 2.83 and 2 at 3.05 Å) and 4 Ag at 3.20 Å [AgTe₄ tetrahedron, angles 94 to 113°]. Ag2 has 3 Te (1 at 2.82 and 2 at 2.94 Å) and 8 Ag at 2.92 to 3.20 Å. Ag3 has 4 Te (1 at 2.79, 1 at 2.99 and 2 at 3.05 Å) and 5 Ag (1 at 2.92, 2 at 3.18 and 2 at 3.20 Å) [AgTe₄ tetrahedron, angles 99 to 114°]. Te1 has 4 Ag (2 at 2.79 and 2 at 2.83 Å) and 4 Cs at 3.95 Å [TeAg₄Cs₄ square antiprism]. Te2 has 7 Ag at 2.82 to 3.05 Å and 2 Cs at 3.97 Å.", "Formation energy: −0.300 eV per atom, from bcc Cs (space group Im-3m), fcc Ag (space group Fm-3m) and trigonal Te (space group P3_121).", "Magnetism: no moments. No lower state came from starting with parallel spins.", "Band gap (PBE): none, or under 0.05 eV, as the valence and conduction bands touch or nearly do. They are at most 0.02 eV apart, and the search goes no further. The density of states at the Fermi level, averaged over about 0.1 eV, is under 0.02 per eV per atom."]}, "run_times": {"this_calculation": ["The learned potential PET-MAD, first guess at the structure, which DFT may not use (36 atoms): 12 s on 4 vCPUs (AMD EPYC).", "PBE single point, 2 runs (36 atoms): 41 s (32 k-points, light settings) and 1.8 min (12 k-points, spin-polarised) on 4 vCPUs (AMD EPYC).", "PBE single point, 3 runs (36 atoms): from 31 s (32 k-points, spin-polarised, light settings) to 35 s (108 k-points) on 16 vCPUs, summing to 1.7 min.", "PBE relaxation (36 atoms, 40 k-points, 5 steps): 56 s on 16 vCPUs (Intel Xeon).", "PBE single point with band energies, 2 runs (36 atoms, 81 k-points): 22 s (bands at 3 k-points) and 70 s (bands at 45 k-points) on 16 vCPUs (AMD EPYC).", "Together these used 77 vCPU-minutes."]}}